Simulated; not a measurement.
{"formula": "Mg3V4(PO4)6", "space_group": "P-1", "property": "altermagnetism and spin splitting", "method": {"name": "r²SCAN+U (U = 1 eV on V)", "program": "dft", "known_error": "Its classing of a given order agreed with a second analysis for all 137 antiferromagnets in our tests, so it is as sure as the calculated order and structure."}, "notes": ["In the calculated order, spins are opposed in all of the V2–V2 pairs at 3.04 Å and in none of the V1–V1 pairs at 3.23 Å. An element's sites are numbered as they come in the structure. The real crystal's pattern can be another.", "The remaining notes are on the crystal's structure and ground state.", "In our tests on oxides, the gap in r²SCAN with a U missed measured ones by 0.5 eV on average, and was about as often too wide as too narrow.", "r²SCAN+U can choose the wrong magnetic order, or give one to a crystal that really has none."], "structure": {"cell": {"a": 6.347, "b": 7.905, "c": 9.33, "alpha": 105.43, "beta": 108.62, "gamma": 101.25}, "sites": [["Mg", "1a", 0, 0, 0], ["Mg", "2i", 0.2797, 0.8109, 0.2894], ["V", "2i", 0.0467, 0.7152, 0.5223], ["V", "2i", 0.3894, 0.4632, 0.1156], ["P", "2i", 0.0869, 0.5903, 0.8335], ["P", "2i", 0.2274, 0.1442, 0.7694], ["P", "2i", 0.3932, 0.2303, 0.3666], ["O", "2i", 0.0144, 0.1811, 0.66], ["O", "2i", 0.0623, 0.541, 0.654], ["O", "2i", 0.1036, 0.7849, 0.9139], ["O", "2i", 0.1238, 0.5427, 0.1636], ["O", "2i", 0.2131, 0.9441, 0.7078], ["O", "2i", 0.2286, 0.1998, 0.9427], ["O", "2i", 0.2438, 0.2797, 0.4609], ["O", "2i", 0.2683, 0.0377, 0.235], ["O", "2i", 0.3079, 0.5401, 0.9191], ["O", "2i", 0.3743, 0.7685, 0.5072], ["O", "2i", 0.4509, 0.3671, 0.2858], ["O", "2i", 0.4571, 0.2622, 0.771]], "relaxed_in": "r²SCAN+U (U = 1 eV on V)", "starting_structure": "a calculated one from the Materials Project"}, "values": {"is_altermagnet": false, "largest_spin_moment_within_a_sphere_μB": 1.51}, "ground_state": {"method": "r²SCAN+U", "program": "dft", "energy_above_hull_meV_per_atom": 0, "magnetic_order": "antiferromagnetic"}, "notes_on_the_results": {"notes": ["It isn't an altermagnet, since a translation takes one spin's atoms to the other's, which makes the two spins' bands the same at every k-point. None of the orders that were searched is one."]}}